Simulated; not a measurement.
{"formula": "Rb4CeU3Te8", "space_group": "R-3m", "property": "refractive index and optical absorption", "method": {"name": "r²SCAN+rVV10 by independent particles, moved to HSE06's gap, without excitons, local fields, phonons or spin–orbit coupling", "program": "dft", "known_error": "In our test on PbTe, whose gap spin–orbit coupling nearly closes, this method falsely made it a solar cell of 28% efficiency."}, "notes": ["Spin–orbit coupling, which is left out, splits a partly filled f shell, and may change the gap and this spectrum markedly.", "The onsets share the error of HSE06's gap. We have no test on such magnets, and in our tests on four magnetic dioxides of actinides HSE06 missed the measured gap by 0.3 eV on average.", "The remaining notes are on the crystal's structure and ground state.", "r²SCAN leaves the 4f electron of trivalent Ce at the Fermi level, which can make an insulator a metal. A partly filled 4f shell has several states in r²SCAN, and a calculation can end in one that is up to 0.1 eV per atom above the lowest.", "A partly filled 5f shell has several states in r²SCAN, and a calculation can end in one that is up to 0.1 eV per atom above the lowest, with another gap and another ranking of the magnetic orders.", "The ground state's moments on uranium are the spins alone, without the orbital moments that spin–orbit coupling brings. The real moments on uranium, and their order, may be quite different, or they may vanish.", "Beside the open 4f shell of trivalent Ce, Eu or Yb, the gap in r²SCAN+rVV10 usually opens at the 4f levels, and was 4 to 8 times too narrow in our tests on five oxides.", "With spin–orbit coupling a gap in r²SCAN+rVV10 is usually too narrow, unless the bands are inverted, so it needn't be nearer the real one than the gap without.", "r²SCAN+rVV10 can choose the wrong magnetic order, or give one to a crystal that really has none."], "caution": "Some of these results are doubtful; see the notes after them.", "values": {"refractive_index_at_long_wavelengths": 2.65, "electronic_permittivity": 7.1, "refractive_index_at_589_nm": 2.3, "refractive_index_at_589_nm_by_polarisation": {"across c": 2.25, "along c": 2.41}, "birefringence_at_long_wavelengths": 0.493, "birefringence_at_589_nm": 0.166, "abbe_number": null, "onset_of_direct_absorption_at_1_per_μm_eV": 0.95, "onset_above_band_gap_eV": 0.01, "onset_of_direct_absorption_at_10_per_μm_eV": 1.36, "direct_absorption_at_589_nm_per_μm": 8.0, "efficiency_of_an_ideal_solar_cell_0.5_μm_thick_by_direct_absorption_percent": 30.0}, "structure": {"cell": {"a": 9.265, "c": 25.278}, "sites": [["Rb", "3a", 0, 0, 0], ["Rb", "9e", 0.5, 0, 0], ["Ce", "3b", 0, 0, 0.5], ["U", "9d", 0.5, 0, 0.5], ["Te", "6c", 0, 0, 0.2356], ["Te", "18h", 0.1656, 0.8344, 0.0974]], "relaxed_in": "r²SCAN+rVV10", "starting_structure": "a calculated one from the Alexandria database"}, "ground_state": {"method": "r²SCAN+rVV10", "program": "dft", "energy_above_hull_meV_per_atom": 0, "magnetic_order": "ferromagnetic", "kind_of_order_is_decided_in_this_method": false}, "notes_on_the_results": {"notes": ["Spin–orbit coupling takes much of r²SCAN+rVV10's gap, so this spectrum, which lacks it, may be far from the real one.", "Every transition is moved up by 0.72 eV, which makes the least direct gap 0.94 eV, as in HSE06. That is also its band gap. The calculated cell is nearly 4 copies of a smaller one, whose bands it folds together, so the least direct gap here may be an indirect gap of that smaller cell.", "The transition across r²SCAN+rVV10's least direct gap, at Γ in this cell's folded zone, is weak: its Kane energy 2|p|²/m is 0.61 eV, as a mean over polarisations (0.92 across c and 0.00 along c). That is summed over the 2 transitions within about 0.03 eV of the lowest. The first transition at that point whose mean Kane energy is 1 eV or more lies 2.21 eV higher.", "Some polarisation reaches 1 per μm at 0.94 eV, and at 1.31 eV all of them do, a spread of 0.37 eV. By axis, it is first reached at 0.94 eV across c and 1.31 eV along c.", "Up to 8 eV, the mean ε₂, smoothed by 0.1 eV, has peaks of 4.6 at 1.4 eV, 6.8 at 4.0 eV, 5.8 at 4.8 eV and 7.9 at 6.4 eV.", "Light of 589 nm lies above the direct gap, so the index there is the real part of a complex one, which we haven't tested and which can change fast with the wavelength. The mean index doesn't rise from 656 nm to 486, where it is 2.36 and 2.33, so it has no Abbe number.", "The mean indices, the absorption, its onsets and the efficiency are from n and k averaged over the three principal polarisations, whose permittivities are the eigenvalues of the complex tensor. The electronic permittivity is the mean of those eigenvalues in the static limit, and so needn't be the mean index squared. At 589 nm the three polarisations have indices of 2.25, 2.25 and 2.41, and coefficients 4πk/λ of 11, 11 and 1.4 per μm. Where the polarisations differ much, a real film or powder can be far from their mean, depending on its grains' size and orientation.", "Sunlight (AM1.5G) offers 51.2 mA/cm² above the band gap of 0.94 eV, of which a film 500 nm thick on a mirror, with no reflection at its front, absorbs 49.7. With only the radiative loss of a perfect absorber with that gap, a film's efficiency would be 30.0%. That is as uncertain as the absorption near the edge.", "The shift exceeds the gap that it corrects, so the strength of the absorption near the edge is uncertain. Where that absorption is strong, the index is uncertain too, even at long wavelengths. A first run for the transitions at the least direct gap, which isn't listed, settled in another electronic state. It was repeated from the ground state's saved density, and its time includes finding that density again. That density is from an SCF without the optical output, with a smearing of 0.05 eV, starting moments of up to 2.80 μB (the ground state's reach 2.80) and the setting mixing: {negative_modes: turned}. The listed iterations are the optical run's alone. In a magnet one shift for all transitions is crude, and those within an ion's own shell, which colour many such crystals, are missing. With uranium, spin–orbit coupling could lower the edge by anything from almost nothing to about 1.2 eV, and no value from this spectrum is corrected for that. If p, d or f levels of uranium and Te form a band edge, spin–orbit coupling mixes them, which can brighten a weak or forbidden transition, though not one that parity forbids, and can shrink the spread between polarisations. r²SCAN+rVV10 misplaces the f levels of Ce and uranium, so the transitions from or to them are unreliable.", "The remaining notes are on the crystal's structure and ground state.", "The magnetic order is undecided, since the lowest states are too close to rank with confidence.", "A run with spin–orbit coupling can settle in several states, so it was started both afresh and from the saved density of a run without the coupling. The start from the density gives the values with the coupling, since it ended 59 meV per Ce or uranium atom below the fresh start, which had no gap, or one under 0.05 eV. These starts can't rule out a still lower state. Each run that read the density was on the DFT code, and its time includes a repeat of the run that saved it."]}, "run_times": {"this_property": ["HSE06 single point with band energies (16 atoms, 16 k-points, bands at 2 k-points, spin-polarised): 49 min on 16 vCPUs (Intel Xeon).", "HSE06 single point with band energies, 2 runs (16 atoms, 16 k-points, spin-polarised): 8.8 min (bands at 2 k-points) and 15 min (bands at 9 k-points) on 32 vCPUs (Intel Xeon).", "PBEsol+U single point, 2 runs (16 atoms, 9 k-points, spin-polarised): 44 s to 5.4 min each on 4 vCPUs (Intel Xeon).", "PBEsol+U search for the lowest filling of the orbitals (16 atoms, 9 k-points, spin-polarised, light settings): 5.0 min on 4 vCPUs (Intel Xeon).", "r²SCAN+rVV10 single point with independent-particle optics, stopped by an error (16 atoms, 4×4×4 k-mesh, 153 empty bands, spin-polarised): 18 min on 16 vCPUs (Intel Xeon).", "r²SCAN+rVV10 single point with independent-particle optics, 2 runs (16 atoms, 4×4×4 k-mesh, spin-polarised): 16 min (1 k-point for the optics, 71 empty bands) and 89 min (153 empty bands, k·p interpolation between the k-points) on 16 vCPUs (Intel Xeon).", "Together these used 59 vCPU-hours."]}}